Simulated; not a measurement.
{"formula": "Ba2BiPuO6", "space_group": "C2/m", "property": "electric field gradients and quadrupole couplings", "method": {"name": "r²SCAN+U (U = 1 eV on Pu)", "program": "dft", "known_error": "In our tests on 74 crystals, none a known magnet or with a U, 83 quadrupole couplings lay typically 10% from the measured ones, but small ones can be far off, and in four salts with nearly degenerate d orbitals Fe's Mössbauer splittings were mostly 1.6 to 3 times too large."}, "notes": ["The gradients are for atoms at rest. Vzz is the tensor's principal value of largest size. A coupling is the size of eQVzz/h, for the isotope's tabulated quadrupole moment Q (Stone, IAEA, INDC(NDS)-0833, 2021, and for Bi arXiv:2503.19488). A site's number counts its element's sites in the structure's order. The gradients are calculated with harder PAW data than usual, which can change the gradients at elements other than Bi by about a tenth.", "Spin–orbit coupling is left out, which can move the gradients at and beside Bi and Pu. In our tests it moved some heavy elements' by next to nothing, and Bi's in Bi₂Se₃ by over half.", "The gradients are those of the magnetic state, whose order, uneven filling of the orbitals or slight distortion can give a site a gradient or an asymmetry that the structure's symmetry forbids. Where it makes a site's atoms differ, the largest is given. An NQR line leaves out the hyperfine field of that order, which would split it.", "The remaining notes are on the crystal's structure and ground state.", "With spin–orbit coupling a gap in r²SCAN+U is usually too narrow, so it needn't be nearer the real one than the gap without.", "r²SCAN+U can choose the wrong magnetic order, or give one to a crystal that really has none."], "caution": "The crystal's structure or ground state is in some doubt; see the notes after the results.", "values": {"sites": {"Ba": {"Vzz_1e21_V_per_m2": -7.7, "asymmetry": 0.64, "isotope": "137Ba", "quadrupole_coupling_size_MHz": 43.9, "highest_NQR_line_MHz": 23.4}, "Bi": {"Vzz_1e21_V_per_m2": -1.85, "asymmetry": 0.1, "Vzz_axis": "at 48° to its shortest bond (to O)", "isotope": "209Bi", "quadrupole_coupling_size_MHz": 18.9, "highest_NQR_line_MHz": 3.15}, "Pu": {"Vzz_1e21_V_per_m2": null}, "O1": {"Vzz_1e21_V_per_m2": 4.52, "asymmetry": 0.24, "isotope": "17O", "quadrupole_coupling_size_MHz": 2.8, "highest_NQR_line_MHz": 0.83}, "O2": {"Vzz_1e21_V_per_m2": 4.3, "asymmetry": 0.05, "isotope": "17O", "quadrupole_coupling_size_MHz": 2.66, "highest_NQR_line_MHz": 0.799}}}, "structure": {"cell": {"a": 10.724, "b": 6.195, "c": 6.263, "beta": 125.48}, "sites": [["Ba", "4i", 0.2497, 0, 0.7406], ["Bi", "2a", 0, 0, 0], ["Pu", "2d", 0, 0.5, 0.5], ["O", "4i", 0.2617, 0, 0.18], ["O", "8j", 0.0459, 0.259, 0.3077]], "relaxed_in": "r²SCAN+U (U = 1 eV on Pu)", "starting_structure": "a calculated one, made by putting other elements into a structure from the Materials Project or the Crystallography Open Database and relaxing it with the learned potential PET-OMat"}, "ground_state": {"method": "r²SCAN+U", "program": "dft", "energy_above_hull_meV_per_atom": 0, "magnetic_order": "antiferromagnetic"}, "notes_on_the_results": {"notes": ["In 10²¹ V/m², Vzz comes out as −8.65 (asymmetry 0.62) at Pu. That isn't given as a value, since the f shell may be partly filled, and this calculation can't be relied on for which of its orbitals are filled.", "By Löwdin's projections, Bi's p orbital along the axis of Vzz holds 0.53 electrons, and the two across it 0.53 each on average. These counts move charge from anions to cations, so they compare only between sites with like neighbours, and to about 0.03 electron. In our tests an imbalance of under 0.2 electron followed the gradient poorly.", "The remaining notes are on the crystal's structure and ground state.", "The ground state's moments on plutonium are the spins alone, without the orbital moments that spin–orbit coupling brings. The real moments on plutonium, and their order, may be quite different, or they may vanish.", "The electrons with a U may settle in several states, and this is the lowest that a search found in this cell."]}, "run_times": {"this_property": ["r²SCAN+U single point with electric field gradients (20 atoms, 108 k-points, spin-polarised, 800 eV cutoff): 2.6 min on 16 vCPUs (Intel Xeon).", "r²SCAN+U single point (20 atoms, 108 k-points, spin-polarised): 23 s on 16 vCPUs (AMD EPYC).", "Together these used 47 vCPU-minutes."]}}